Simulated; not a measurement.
{"formula": "MnCu5Al2", "space_group": "P4/mmm", "property": "electric field gradients and quadrupole couplings", "method": {"name": "r²SCAN", "program": "dft", "known_error": "In our tests on 74 crystals, none a known magnet or with a U, 83 quadrupole couplings lay typically 10% from the measured ones, but small ones can be far off, and in four salts with nearly degenerate d orbitals Fe's Mössbauer splittings were mostly 1.6 to 3 times too large."}, "notes": ["The gradients are for atoms at rest. Vzz is the tensor's principal value of largest size. A coupling is the size of eQVzz/h, for the isotope's tabulated quadrupole moment Q (Stone, IAEA, INDC(NDS)-0833, 2021). A site's number counts its element's sites in the structure's order.", "The gradients are those of the magnetic state, whose order, uneven filling of the orbitals or slight distortion can give a site a gradient or an asymmetry that the structure's symmetry forbids. Where it makes a site's atoms differ, the largest is given. An NQR line leaves out the hyperfine field of that order, which would split it.", "The remaining notes are on the crystal's structure and ground state.", "r²SCAN can give a metal moments that are too large, or that the real one lacks, and can choose the wrong order."], "caution": "Some of these results are doubtful; see the notes after them.", "structure": {"cell": {"a": 4.161, "c": 5.784}, "sites": [["Mn", "1a", 0, 0, 0], ["Cu", "1d", 0.5, 0.5, 0.5], ["Cu", "4i", 0, 0.5, 0.2555], ["Al", "1b", 0, 0, 0.5], ["Al", "1c", 0.5, 0.5, 0]], "relaxed_in": "r²SCAN", "starting_structure": "a calculated one from the Open Quantum Materials Database"}, "values": {"sites": {"Mn": {"Vzz_1e21_V_per_m2": -0.63, "asymmetry": 0.0, "isotope": "55Mn", "quadrupole_coupling_size_MHz": 4.99, "highest_NQR_line_MHz": 1.5}, "Cu1": {"Vzz_1e21_V_per_m2": 0.67, "asymmetry": 0.0, "Vzz_axis": "along c", "isotope": "63Cu", "quadrupole_coupling_size_MHz": 3.56, "highest_NQR_line_MHz": 1.78}, "Cu2": {"Vzz_1e21_V_per_m2": 0.36, "asymmetry": 0.84, "Vzz_axis": "at right angles to c", "isotope": "63Cu", "quadrupole_coupling_size_MHz": 1.9, "highest_NQR_line_MHz": 1.06}, "Al1": {"Vzz_1e21_V_per_m2": -0.92, "asymmetry": 0.0, "isotope": "27Al", "quadrupole_coupling_size_MHz": 3.28, "highest_NQR_line_MHz": 0.983}, "Al2": {"Vzz_1e21_V_per_m2": 0.64, "asymmetry": 0.0, "isotope": "27Al", "quadrupole_coupling_size_MHz": 2.27, "highest_NQR_line_MHz": 0.68}}}, "ground_state": {"method": "r²SCAN", "program": "dft", "energy_above_hull_meV_per_atom": 24, "magnetic_order": "antiferromagnetic"}, "notes_on_the_results": {"notes": ["At Cu1, a coarser mesh of k-points changes the gradient by 13%.", "At Cu2, a coarser mesh of k-points changes the gradient by 16%.", "By Löwdin's projections, Cu1's d orbitals hold 9.76 electrons, and dxy + dx²−y² − (dxz + dyz)/2 − dz² is 0.00, with z along the axis of Vzz; Cu2's d orbitals hold 9.74 electrons, and dxy + dx²−y² − (dxz + dyz)/2 − dz² is +0.01, with z along the axis of Vzz. These counts move charge from anions to cations, so they compare only between sites with like neighbours, and to about 0.03 electron. A positive imbalance makes Vzz more positive, but uneven p orbitals, which aren't counted, often outweigh it.", "At Mn, Al1 and Al2, a coarser mesh of k-points may change the gradient by up to a quarter, or by 0.04 × 10²¹ V/m² where it is small.", "Where the asymmetry is near 1, Vzz's sign and axis say little.", "The remaining notes are on the crystal's structure and ground state.", "Against the structure on which the magnetic orders were first compared, the lowest one's relaxation strains the crystal by up to 1.2%."]}, "run_times": {"this_property": ["r²SCAN single point with electric field gradients, 2 runs (16 atoms, spin-polarised): 24 s (432 k-points) and 31 s (968 k-points) on 16 vCPUs (AMD EPYC).", "r²SCAN single point (16 atoms, 432 k-points, spin-polarised): 23 s on 16 vCPUs (AMD EPYC).", "Together these used 21 vCPU-minutes."]}}